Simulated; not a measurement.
{"material": "amorphous Si₂N₂O", "defect": "Fe in place of Si", "method": "These results are calculated by density functional theory, in the hybrid HSE06 unless a key names another functional. The film is modelled by 6 periodic cells, with no surface, which were chosen from 32 for a low energy, a wide gap and few dangling bonds. First the learned potential PET-MAD-S 1.6 quenched 1 from the melt at about 60 K/ps, with springs to keep hot anions from pairing; learned NEP potentials quenched 5 from the melt at about 4 K/ps and a chosen density, with springs against gas molecules, and the learned PET-MAD-S 1.6 annealed those. r²SCAN then aged each by keeping whichever of over 100 local disturbances lowered it, and r²SCAN+rVV10 relaxed it to zero stress. Plain r²SCAN then relaxed its atoms once more. Each site is a random Si atom of a cell. The film only relaxes about the defect, and isn't melted or annealed with it, so an impurity that was there during growth may be bonded otherwise. Our plane-wave PAW DFT code relaxed each charge at fixed volume and spin, first in r²SCAN (500 eV) from distorted starts and from the neighbouring charges' structures, and then in HSE06 (450 eV) from the best of those, at the k-point (¼, ¼, ¼), with Γ too for the band edges. Spin–orbit coupling and zero-point motion are left out. Charged cells have Kumagai and Oba's correction, and vertical levels that of Gake et al., both in our own code, with the film's dielectric constants from perturbation theory in r²SCAN, at Γ in one to three of its cells.", "known_error": "In our tests, mostly on vacancies, H and main-group guests in oxides and nitrides, a site's thermodynamic level in HSE06 moved by 0.05 eV in VASP at the same structures (root mean square), by 0.2 in a cell four times as large, and by 0.2 with 60% more starts, which moved a mean of six sites by 0.1. Most hardly moved, and a few by 1 eV or more. Those starts moved HSE06's vertical levels by 0.4 eV, and formation energies in both HSE06 and r²SCAN by 0.2, apart from two sites in Si₃N₄. Where we compared them, HSE06's gaps of such cells lay from about 1.5 eV under measured ones (SiO₂ and AlN) to about 1 over (Nb₂O₅), so whether a level near an edge is in a real film's gap isn't settled.", "check_against_measurements": "We found no measured level of an identified defect in an amorphous nitride. In HSE06, eleven vertical levels in amorphous oxides were 0.9 eV from measured absorption, photoemission and detrapping energies (root mean square), which misses our bar of 0.6, though an absorption also has the attraction that these leave out. The error in a change was 1.2 eV, against 2.1 for predicting none. HSE06's thermodynamic levels in two silicate glasses failed against redox potentials in melts: under 80% of pairs were in order, and changes were worse than predicting none. A melt compensates each charge and these cells don't, and the errors follow the defect's charge, by about 1 eV for each unit.", "definitions": "A level is the Fermi level at which two relaxed charges are equal in energy, whatever barrier lies between them. A vertical level keeps the atoms of its first charge, and has no attraction between electron and hole. Each method's edges are its own highest filled and lowest empty levels of the same cell with nothing added. They can be tail states, and they and the film's own traps can lie on the miscoordinated atoms that a fast quench leaves. U is the level at which a charge gains an electron less that at which it loses one. It is given only at sites where every carrier is on or beside the defect, and the spin on the Fe changes in both steps with no bond between anions made or broken, so its mean needn't be the difference of the mean levels. A carrier counts as spread if under about half of it lies in a sphere of 15 atoms' volume. So small a cell can't hold a shallow, hydrogen-like state. A state with no unpaired electron is spin-restricted. Each method has its own state of each charge, which is the lowest that it found, except that one with a spread carrier has to be 0.7 eV lower to count, and one with a carrier trapped elsewhere 0.5 eV. Charges that weren't tried can be lower, as the film itself can trap further carriers. A bond is any contact within 0.45 Å of the covalent radii's sum that no third atom bridges at over 80°. Formation energies have the Fermi level at the method's own valence edge, and exchange atoms with bcc Fe and Si. They leave out what the glass itself gained, where undoing the defect shows a gain. If the Fe held all the change, its formal valence would be the charge plus 4.", "charges_tried": ["+1", "0", "−1", "−2"], "charges_left_out_as_too_large_for_the_cell": ["−3"], "sites": 6, "levels": [{"charges": "+1/0", "above_valence_edge_in_hse06_ev": {"mean": 0.13, "standard_deviation": 0.56, "sites": 6}, "below_conduction_edge_in_hse06_ev": {"mean": 4.55, "standard_deviation": 0.52, "sites": 6}, "above_valence_edge_by_site_in_hse06_ev": [0.07, -0.17, -0.68, 0.34, 0.24, 0.99], "above_valence_edge_where_all_carriers_are_on_or_beside_the_defect_in_hse06_ev": {"mean": -0.05, "standard_deviation": 0.16, "sites": 2}, "above_valence_edge_in_r2scan_ev": {"mean": -0.2, "standard_deviation": 0.36, "sites": 6}, "notes_on_hse06": ["At 3 of the 6 sites a carrier lies mainly on the film's atoms beyond the defect's first neighbours at charge +1, in a trap that the film has anyway or that the defect made.", "At 2 of the 6 sites it lies below the valence edge, so charge +1 is at best metastable.", "At 1 of the 6 sites a carrier lies mainly on the film's atoms beyond the defect's first neighbours at charge +1 and 0, in a trap that the film has anyway or that the defect made."]}, {"charges": "0/−1", "above_valence_edge_in_hse06_ev": {"mean": 0.92, "standard_deviation": 0.19, "sites": 6}, "below_conduction_edge_in_hse06_ev": {"mean": 3.77, "standard_deviation": 0.34, "sites": 6}, "above_valence_edge_by_site_in_hse06_ev": [0.79, 1.14, 0.74, 1.06, 0.71, 1.07], "above_valence_edge_where_all_carriers_are_on_or_beside_the_defect_in_hse06_ev": {"mean": 0.95, "standard_deviation": 0.19, "sites": 5}, "above_valence_edge_in_r2scan_ev": {"mean": 0.72, "standard_deviation": 0.35, "sites": 6}, "notes_on_hse06": ["At 1 of the 6 sites a carrier lies mainly on the film's atoms beyond the defect's first neighbours at charge 0, in a trap that the film has anyway or that the defect made.", "At 1 of the 6 sites the spin changes on the atoms beside the Fe, and hardly on the Fe itself."]}, {"charges": "−1/−2", "above_valence_edge_in_hse06_ev": {"mean": 3.22, "standard_deviation": 0.49, "sites": 6}, "below_conduction_edge_in_hse06_ev": {"mean": 1.46, "standard_deviation": 0.37, "sites": 6}, "above_valence_edge_by_site_in_hse06_ev": [3.45, 3.07, 2.38, 3.1, 3.72, 3.6], "above_valence_edge_in_r2scan_ev": {"mean": 2.7, "standard_deviation": 0.48, "sites": 6}}], "vertical_levels": [{"from_charge": "+1", "to_charge": "0", "above_valence_edge_in_hse06_ev": {"mean": 0.8, "standard_deviation": 0.04, "sites": 2}, "below_conduction_edge_in_hse06_ev": {"mean": 4.09, "standard_deviation": 0.32, "sites": 2}, "above_valence_edge_by_site_in_hse06_ev": [0.82, 0.77, null, null, null, null], "notes_on_hse06": ["At 4 of the 6 sites there is no value, as a carrier lay away from the defect, the orbital nearest the gap wasn't the defect's, the changed state wasn't found on it, or a calculation failed. The mean leaves such sites out."]}, {"from_charge": "0", "to_charge": "−1", "above_valence_edge_in_hse06_ev": {"mean": 1.94, "standard_deviation": 0.33, "sites": 5}, "below_conduction_edge_in_hse06_ev": {"mean": 2.84, "standard_deviation": 0.49, "sites": 5}, "above_valence_edge_by_site_in_hse06_ev": [1.53, 2.14, null, 2.3, 1.65, 2.07], "notes_on_hse06": ["At 1 of the 6 sites there is no value, as a carrier lay away from the defect, the orbital nearest the gap wasn't the defect's, the changed state wasn't found on it, or a calculation failed. The mean leaves such sites out."]}, {"from_charge": "−1", "to_charge": "0", "above_valence_edge_in_hse06_ev": {"mean": 0.27, "standard_deviation": 0.05, "sites": 3}, "below_conduction_edge_in_hse06_ev": {"mean": 4.52, "standard_deviation": 0.34, "sites": 3}, "above_valence_edge_by_site_in_hse06_ev": [0.22, 0.33, null, null, null, 0.27], "notes_on_hse06": ["At 3 of the 6 sites there is no value, as a carrier lay away from the defect, the orbital nearest the gap wasn't the defect's, the changed state wasn't found on it, or a calculation failed. The mean leaves such sites out."]}, {"from_charge": "−1", "to_charge": "−2", "above_valence_edge_in_hse06_ev": {"mean": 4.18, "standard_deviation": 0.46, "sites": 6}, "below_conduction_edge_in_hse06_ev": {"mean": 0.5, "standard_deviation": 0.32, "sites": 6}, "above_valence_edge_by_site_in_hse06_ev": [4.64, 4.04, 3.48, 3.88, 4.5, 4.55]}, {"from_charge": "−2", "to_charge": "−1", "above_valence_edge_in_hse06_ev": {"mean": 2.18, "standard_deviation": 0.61, "sites": 6}, "below_conduction_edge_in_hse06_ev": {"mean": 2.5, "standard_deviation": 0.58, "sites": 6}, "above_valence_edge_by_site_in_hse06_ev": [1.85, 2.12, 1.2, 2.35, 2.9, 2.69]}], "u_by_charge_in_hse06_ev": {"0": {"mean": 1.01, "standard_deviation": 0.41, "sites": 2}, "−1": {"mean": 2.29, "standard_deviation": 0.36, "sites": 4}}, "states_in_hse06": [{"charge": "+1", "sites_by_where_its_carriers_lie": {"some trapped elsewhere in the film": 4, "on or beside the defect": 2}, "sites_where_it_is_the_lowest_of_the_charges_tried_somewhere_in_the_gap": 4, "sites_by_unpaired_electrons": {"3": 6}, "sites_by_element_with_most_spin": {"Fe": 6}, "the_guests_spin_and_bonds_are_of": "the 2 of these sites with no carrier elsewhere", "spin_on_the_added_Fe_where_the_state_has_unpaired_electrons": {"mean": 3.44, "standard_deviation": 0.69, "sites": 2}, "bonds_of_the_added_Fe": {"N": {"mean_number": 3.0, "mean_length_angstrom": 1.85}, "O": {"mean_number": 1.0, "mean_length_angstrom": 1.8}}, "formation_energy_in_r2scan_ev": {"mean": 4.88, "standard_deviation": 0.3, "sites": 6}}, {"charge": "0", "sites_by_where_its_carriers_lie": {"on or beside the defect": 5, "some trapped elsewhere in the film": 1}, "sites_where_it_is_the_lowest_of_the_charges_tried_somewhere_in_the_gap": 6, "sites_by_unpaired_electrons": {"4": 6}, "sites_by_element_with_most_spin": {"Fe": 6}, "the_guests_spin_and_bonds_are_of": "the 5 of these sites with no carrier elsewhere", "spin_on_the_added_Fe_where_the_state_has_unpaired_electrons": {"mean": 3.59, "standard_deviation": 0.32, "sites": 5}, "bonds_of_the_added_Fe": {"N": {"mean_number": 2.8, "mean_length_angstrom": 1.87}, "O": {"mean_number": 1.6, "mean_length_angstrom": 1.92}}, "formation_energy_in_r2scan_ev": {"mean": 4.68, "standard_deviation": 0.2, "sites": 6}}, {"charge": "−1", "sites_by_where_its_carriers_lie": {"on or beside the defect": 6}, "sites_where_it_is_the_lowest_of_the_charges_tried_somewhere_in_the_gap": 6, "sites_by_unpaired_electrons": {"5": 6}, "sites_by_element_with_most_spin": {"Fe": 6}, "spin_on_the_added_Fe_where_the_state_has_unpaired_electrons": {"mean": 4.14, "standard_deviation": 0.05, "sites": 6}, "bonds_of_the_added_Fe": {"N": {"mean_number": 2.3, "mean_length_angstrom": 1.91}, "O": {"mean_number": 1.7, "mean_length_angstrom": 1.86}}, "formation_energy_in_r2scan_ev": {"mean": 5.4, "standard_deviation": 0.42, "sites": 6}}, {"charge": "−2", "sites_by_where_its_carriers_lie": {"on or beside the defect": 6}, "sites_where_it_is_the_lowest_of_the_charges_tried_somewhere_in_the_gap": 6, "sites_by_unpaired_electrons": {"4": 6}, "sites_by_element_with_most_spin": {"Fe": 6}, "spin_on_the_added_Fe_where_the_state_has_unpaired_electrons": {"mean": 3.61, "standard_deviation": 0.04, "sites": 6}, "bonds_of_the_added_Fe": {"N": {"mean_number": 2.3, "mean_length_angstrom": 1.98}, "O": {"mean_number": 1.5, "mean_length_angstrom": 1.94}}, "formation_energy_in_r2scan_ev": {"mean": 8.1, "standard_deviation": 0.66, "sites": 6}}], "film": {"cells": 6, "atoms_in_a_cell": {"N": 44, "O": 22, "Si": 44}, "atoms_of_all_its_cells_by_number_of_bonds_in_r2scan": {"N": {"2": 3, "3": 257, "4": 4}, "O": {"2": 128, "3": 4}, "Si": {"4": 259, "5": 5}}, "density_in_r2scan_rvv10_g_per_cm3": 2.84, "static_dielectric_constant_in_r2scan": 6.31, "electronic_dielectric_constant_in_r2scan": 3.33, "gap_in_hse06_ev": 4.68, "gap_in_r2scan_ev": 3.73, "cells_found_to_trap_one_hole_stably_with_nothing_added_in_hse06": "6 of 6", "level_of_that_hole_above_valence_edge_in_hse06_ev": {"mean": 0.44, "standard_deviation": 0.3, "sites": 6}, "cells_found_to_trap_one_electron_stably_with_nothing_added_in_hse06": "6 of 6", "level_of_that_electron_above_valence_edge_in_hse06_ev": {"mean": 3.75, "standard_deviation": 0.5, "sites": 6}}, "run_times": ["a batch of r²SCAN relaxations in our DFT code, 97 runs (110 atoms): 11 to 970 s each on 16 vCPUs (AMD EPYC, Intel Xeon).", "a batch of r²SCAN single points in our DFT code, 6 runs (110 atoms): 8 to 13 s each on 16 vCPUs (AMD EPYC).", "a batch of HSE06 relaxations in our DFT code, 37 runs (110 atoms): 56 to 3,593 s each on 16 vCPUs (AMD EPYC, Intel Xeon).", "a batch of HSE06 single points in our DFT code, 12 runs (110 atoms): 23 to 848 s each on 16 vCPUs (AMD EPYC)."]}